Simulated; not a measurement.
{"formula": "Ba(BrO3)2", "space_group": "Fdd2", "property": "spin–orbit splittings at the band edges", "method": {"name": "r²SCAN with spin–orbit coupling", "program": "dft", "known_error": "In our tests on 11 semiconductors with no atom heavier than tellurium, r²SCAN's split-off energies were typically 5% under the measured ones (in Carrier and Wei, arXiv:cond-mat/0403409), while its gaps are usually too narrow, and its spin splittings have had only one test against measurement (Sakano et al., arXiv:1205.3005)."}, "notes": ["The bands, and so the gap, were made self-consistent with spin–orbit coupling, with no atom moved.", "Coordinates of k are in the reciprocal axes of the conventional cell.", "The remaining notes are on the crystal's structure and ground state.", "A real form can lie above another if it is made at high pressure or temperature. DFT can also misrank two forms, as r²SCAN puts rutile above anatase, and hcp Co above bcc.", "The gap in r²SCAN is typically 20 to 30% too narrow, by our tests."], "values": {"r²SCAN_gap_without_the_coupling_eV": 5.0, "r²SCAN_gap_with_the_coupling_eV": 4.97, "valence_top_at": "near k = (0, 0.33, 0)", "conduction_bottom_at": "near k = (0.79, 0.01, 0.01)", "valence_spin_splitting_meV": 3, "valence_spin_splitting_coefficient_α_eV_Å": "under 0.05", "conduction_spin_splitting_meV": 31}, "structure": {"cell": {"a": 12.192, "b": 13.639, "c": 7.847}, "sites": [["Ba", "8a", 0, 0, 0], ["Br", "16b", 0.0549, 0.2298, 0.6935], ["O", "16b", 0.023, 0.3672, 0.235], ["O", "16b", 0.0386, 0.1916, 0.1206], ["O", "16b", 0.1241, 0.4476, 0.7738]], "relaxed_in": "r²SCAN", "starting_structure": "a calculated one from the Materials Project"}, "ground_state": {"method": "r²SCAN", "program": "dft", "energy_above_hull_meV_per_atom": 131, "magnetic_order": "none"}, "notes_on_the_results": {"notes": ["Without the coupling, neither edge is a threefold level that lies clear of the other bands, so no split-off energy is given.", "Spins at the valence edge: the band's two branches lie 2.7 meV apart. The edge lies 0.154 Å⁻¹ from Γ, where time reversal makes them meet, and 2.6 meV higher than the band there. Near Γ they have no splitting that is linear in k, or one with a coefficient under 0.05 eV Å.", "Spins at the conduction edge: the band's two branches lie 31 meV apart. The edge lies 0.108 Å⁻¹ from the zone-boundary point k = (1, 0, 0), where time reversal makes them meet, and 32 meV lower than the band there. That is more than the splitting, so the edge has been moved by something else, and no linear coefficient describes it. Close to that point the band's branches part by 2αk, with α of 0.61 eV Å along [1 0 0] and next to nothing across it, which doesn't count as the edge's.", "The remaining notes are on the crystal's structure and ground state.", "Another structure of this formula, a measured one (COD 7222997) in space group C2/c, lies 12 meV per atom below the crystal."]}, "run_times": {"this_property": ["r²SCAN+SOC single point with band energies (18 atoms, 32 k-points, with a search for the band edges over many further k-points): 59 s on 16 vCPUs (AMD EPYC)."]}}